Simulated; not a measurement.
{"formula": "Ti3Pd12Zn", "space_group": "P4/mmm", "property": "optical response and colour of a metal", "method": {"name": "r²SCAN", "program": "dft", "known_error": "In our tests on 21 metals, its reflectance near 633 nm missed the measured one by 4 percentage points in the median, but by 19 to 28 in copper, TiN and AuAl₂, and in an earlier test by 38 in VN."}, "notes": ["The spectrum is that of independent particles, without local fields or spin–orbit coupling. The free electrons' damping isn't calculated, but taken as 0.1 eV. The transitions between bands are smeared by 0.1 eV, and their lifetimes, which would smooth peaks and dips, are left out.", "A reflectance is a flat surface's at normal incidence, and the colour is that of its mirror reflection in daylight. They and ε are means over polarisations. The film is free-standing and has that mean ε, and the sunlight is AM1.5G. The sphere is far smaller than the wavelength, and a value for a range is a mean over photon energy. The dip is the lowest clear local minimum from 390 to 750 nm, and its place is only rough.", "The lowest plasmon is taken as the first energy at which ε₁ rises through zero with an ε₂ under 2, or under 5 if that zero is sharp. The strongest peak of energy loss can lie far higher. Over 8 eV ε₁ often grazes zero, so the plasmon can be many eV wide, and another zero could have counted. Its energy hasn't been tested against measurement."], "values": {"unscreened_plasma_energy_of_free_electrons_eV": 3.03, "least_unscreened_plasma_energy_over_polarisations_eV": 2.19, "polarisation_of_plasmon_and_onset": "across c", "lowest_plasmon_eV": 9.08, "interband_onset_eV": null, "reflectance_percent": {"450 nm": 61, "550 nm": 64, "633 nm": 68, "650 nm": 68}, "permittivity_at_633_nm": {"ε1": -5.5, "ε2": 46}, "dip_in_reflectance": {"wavelength_nm": 490, "reflectance_percent": 58}, "interband_ε2": {"0.5 eV": 34, "0.75 eV": 16, "1 eV": 25, "1.25 eV": 38, "1.5 eV": 50, "2 eV": 43, "3 eV": 27, "5 eV": 6.2}, "plasmonic_quality_−ε1/ε2_at_633_nm": 0.12, "colour_CIELAB": {"L*": 84, "a*": 4, "b*": 3, "C*": 5}, "sunlight_absorbed_by_an_opaque_piece_percent": 38, "daylight_through_a_10_nm_film_percent": 13, "width_of_hyperbolic_range_eV": 0.0, "absorption_of_a_small_sphere_in_water_um2_per_um3": {"400 to 700 nm": 8.6, "700 to 1350 nm": 2.1}, "mean_interband_ε2_from_800_to_2500_nm": 31}, "structure": {"cell": {"a": 3.894, "c": 15.534}, "sites": [["Ti", "1a", 0, 0, 0], ["Ti", "2g", 0, 0, 0.2563], ["Pd", "1c", 0.5, 0.5, 0], ["Pd", "1d", 0.5, 0.5, 0.5], ["Pd", "2h", 0.5, 0.5, 0.2486], ["Pd", "4i", 0, 0.5, 0.124], ["Pd", "4i", 0, 0.5, 0.3729], ["Zn", "1b", 0, 0, 0.5]], "relaxed_in": "r²SCAN", "starting_structure": "a calculated one from the Alexandria database"}, "ground_state": {"method": "r²SCAN", "program": "dft", "energy_above_hull_meV_per_atom": 0, "magnetic_order": "none"}, "notes_on_the_results": {"notes": ["The free electrons' plasma energy is 3.03 eV (3.4 across c and 2.2 along c). The plasmon is given for light polarised across c, where the crystal conducts best. That polarisation's ε₁ first rises through zero at 0.58 eV, but with an ε₂ of 24 that is too damped to count as a plasmon. The lowest zero that is sharp, or has little loss, is the plasmon at 9.08 eV.", "Up to 8 eV, the mean ε₂ of the transitions between bands has a local peak of 54 at 1.8 eV. For light polarised across c, the ε₂ of the transitions between bands is already over 1 at 0.3 eV, the lowest energy that is looked at, so no onset is given. A clear window, in which it stays under 1 just above the plasmon, is looked for only where the plasmon lies under 5 eV.", "The absorption of a small sphere of it in water has no strong, clear peak between 0.5 and 5 eV, but rises to 86 μm² per μm³ by 5 eV. The sphere's plasmon needs ε₁ near −3.5 and a small ε₂.", "From 0.3 eV, the lowest energy that is looked at, to 0.48 eV, ε₁ is negative for one polarisation and positive for another, and that is the widest of several such stretches. But to count as hyperbolic it has to be larger in size than ε₂ in both, and no such range is 0.05 eV wide. Within that stretch it comes nearest at 0.36 eV, where ε is −52 + 52i across c and 14 + 81i along c."]}, "run_times": {"this_property": ["r²SCAN single point with independent-particle optics (16 atoms, 256 k-points, 128-point k-mesh for the optics, 280 bands, k·p interpolation between the k-points): 6.3 min on 4 vCPUs (Intel Xeon)."]}}